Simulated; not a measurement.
{"formula": "Sr2Ag2Zn", "space_group": "C2/m", "property": "relaxed structure and formation energy", "method": {"name": "r²SCAN", "program": "dft", "known_error": "On alloys and other crystals with few anions or none in our tests, it missed measured formation enthalpies by 0.05 eV per atom and volumes by 1.5% on average."}, "notes": ["A learned potential took the relaxation's first steps, and DFT finished it. No distortion of lower symmetry was looked for, except any that an order of spins or orbitals brings, so the crystal may be unstable against one.", "The hull is built from a list of measured and predicted phases of these elements, in the same method. Most of those were relaxed by a learned potential and then loosely by DFT, which in a few left the potential's cell as it was.", "In our tests the cohesive energies of 22 transition metals missed by 0.4 eV per atom on average, and a compound carries its elements' errors in proportion.", "The states at the Fermi level are averaged over about 0.1 eV.", "A label such as Sr1 counts that element's sites, in the structure's order.", "The formation energy is relative to fcc Sr (ferromagnetic in r²SCAN, unlike the real metal; the moments lower it by about 8 meV per atom), fcc Ag and hcp Zn.", "Our list of phases has no other structure of this formula, so none was compared."], "structure": {"cell": {"a": 11.531, "b": 4.648, "c": 11.663, "beta": 118.35}, "sites": [["Sr", "4i", 0.0174, 0, 0.3403], ["Sr", "4i", 0.1957, 0, 0.1153], ["Ag", "4i", 0.3518, 0, 0.439], ["Ag", "4i", 0.4948, 0, 0.12], ["Zn", "4i", 0.2738, 0, 0.6481]], "relaxed_in": "r²SCAN", "before_relaxation": {"source": "a calculated one from the Alexandria database", "space_group": "C2/m", "cell": {"a": 11.578, "b": 4.716, "c": 11.704, "beta": 118.3}, "sites": [["Sr", "4i", 0.0165, 0, 0.3397], ["Sr", "4i", 0.1942, 0, 0.1141], ["Ag", "4i", 0.3525, 0, 0.4381], ["Ag", "4i", 0.4913, 0, 0.1193], ["Zn", "4i", 0.2742, 0, 0.6484]]}}, "values": {"formation_energy_eV_per_atom": -0.273, "energy_above_hull_meV_per_atom": 9, "cohesive_energy_eV_per_atom": 2.43, "band_gap_eV": 0.0, "states_at_fermi_level_per_eV_per_atom": 0.46, "unenhanced_sommerfeld_coefficient_mJ_per_K2_per_mol_of_atoms": 1.07, "density_g_per_cm3": 5.51, "volume_Å3_per_atom": 27.51, "magnetic_order": "none", "dimensions_of_bonding": 3, "is_polar": false, "nearest_neighbours_Å": {"Ag–Zn": 2.67, "Sr–Ag": 3.26}, "neighbours": {"Sr1": "7 Ag at 3.26 to 3.53 Å, 4 Zn (2 at 3.30, 1 at 3.40 and 1 at 3.42 Å) and 4 Sr (1 at 3.93, 1 at 4.03 and 2 at 4.10 Å)", "Sr2": "6 Ag at 3.30 to 3.47 Å, 2 Zn at 3.50 Å and 6 Sr at 4.01 to 4.17 Å", "Ag1": "3 Zn (2 at 2.67 and 1 at 2.97 Å), 1 Ag at 3.01 Å and 6 Sr at 3.26 to 3.53 Å", "Ag2": "1 Zn at 2.75 Å, 1 Ag at 2.86 Å (Zn–Ag–Ag 119°) and 7 Sr at 3.30 to 3.47 Å", "Zn": "4 Ag (2 at 2.67, 1 at 2.75 and 1 at 2.97 Å) and 6 Sr at 3.30 to 3.50 Å"}, "shortest_distances_of_other_pairs_Å": {"Zn–Zn": 3.98}, "lowest_mixture_of_other_formulas": [{"formula": "SrAg", "space_group": "Pnma", "share_of_atoms": 0.64, "formation_energy_eV_per_atom": -0.289, "structure_is_from": "the Materials Project"}, {"formula": "SrZn5", "space_group": "Pnma", "share_of_atoms": 0.24, "formation_energy_eV_per_atom": -0.26, "structure_is_from": "the Materials Project"}, {"formula": "SrAg2", "space_group": "Imma", "share_of_atoms": 0.12, "formation_energy_eV_per_atom": -0.287, "structure_is_from": "the Materials Project"}], "energy_above_that_mixture_meV_per_atom": 9}, "notes_on_the_results": {"notes": ["The relaxed crystal is itself among the listed phases, one from Alexandria.", "No lower state came from starting with parallel or opposed spins."]}, "run_times": {"relaxation_and_ground_state": ["The learned potential PET-MAD, first guess at the structure, which DFT may not use (10 atoms): 11 s on 4 vCPUs (AMD EPYC).", "r²SCAN single point, 2 runs (10 atoms): 19 s (128 k-points, light settings) and 2.0 min (40 k-points, spin-polarised) on 4 vCPUs.", "r²SCAN single point, 9 runs: from 27 s (10 atoms, 128 k-points, spin-polarised, light settings) to 2.0 min (20 atoms, 64 k-points, spin-polarised, light settings) on 16 vCPUs, summing to 9.0 min.", "r²SCAN relaxation, 2 runs (10 atoms, 5 steps): 61 s (192 k-points) and 3.5 min (450 k-points) on 16 vCPUs (AMD EPYC).", "r²SCAN single point with band energies (10 atoms, 196 k-points, bands at 278 k-points): 38 s on 16 vCPUs (Intel Xeon).", "Together these used 3.9 vCPU-hours."]}}